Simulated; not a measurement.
{"formula": "Na2ZrF6", "space_group": "P2_1/c", "property": "orbital make-up of the electronic states", "method": {"name": "r²SCAN, with Löwdin's projections of the states", "program": "our DFT code", "known_error": "In our tests on 61 crystals, our DFT code and VASP agreed within 0.05 eV on a centre and 1 point on a share nine times in ten, but another choice of orbitals often changes a share by 10 to 60% of itself, and typically moves a centre by 0.1 eV, or by 0.3 for an early metal's d and 0.7 for a metal's p."}, "notes": ["Our DFT code projects the states on free atoms' orbitals, made orthogonal by Löwdin's method, and our own script averages over energy, so counts and shares are approximate.", "A shell's centre is the mean energy of the middle 80% of its filled states, over all its element's atoms, and its marks are the means around their 10% and 90% points. Its count includes its share of the bonds, so a formally empty shell has one too.", "What a shell has below the lowest energy that is counted, as in the 2s bands of N, O and F, is left out, so its count can be short.", "Energies are from the valence-band top, and states are counted down to −12 eV. A shell may have gaps between its marks, so its centre is a mean and needn't be a level. Weight in a distant band can pull a mark far out, and the centre too.", "The shares of the highest filled and the lowest empty state are means over any states that are degenerate with them. Those within 0.3 eV can differ, since a flatter band nearby can outweigh that state.", "The rest of the states lies in shells that aren't named, such as most elements' outer s, or in no orbital, as between the atoms. Most metals' empty p shells aren't projected on, so their neighbours' counts and shares take in part of that weight.", "The remaining notes are on the crystal's structure and ground state.", "The gap of a halide in r²SCAN is typically 25 to 35% too narrow, by our tests."], "values": {"filled_shells": {"Zr 4d": {"electrons_per_atom": 1.5, "centre_eV": -2.61, "lower_mark_eV": -3.3, "upper_mark_eV": -1.7}, "F 2p": {"electrons_per_atom": 5.6, "centre_eV": -1.4, "lower_mark_eV": -2.8, "upper_mark_eV": -0.4}}, "shares_within_0.3_eV_of_the_valence_band_top_percent": {"F 2p": 99}, "shares_within_0.3_eV_of_the_conduction_band_bottom_percent": {"Zr 4d": 82, "F 2p": 14, "the rest": 4}, "shares_of_the_highest_filled_state_percent": {"F 2p": 100}, "shares_of_the_lowest_empty_state_percent": {"Zr 4d": 83, "F 2p": 12, "the rest": 5}}, "structure": {"cell": {"a": 5.542, "b": 5.359, "c": 15.991, "beta": 94.87}, "sites": [["Na", "4e", 0.1733, -0.0075, 0.0922], ["Na", "4e", 0.2536, 0.5292, 0.2518], ["Zr", "4e", 0.3238, 0.0462, 0.4013], ["F", "4e", 0.0656, 0.2142, 0.3186], ["F", "4e", 0.1091, 0.7417, 0.8631], ["F", "4e", 0.1498, 0.2318, 0.9776], ["F", "4e", 0.3712, 0.6775, 0.0128], ["F", "4e", 0.4308, 0.1876, 0.6468], ["F", "4e", 0.4817, 0.7162, 0.6681]], "relaxed_in": "r²SCAN", "starting_structure": "a measured one from the Crystallography Open Database"}, "ground_state": {"method": "r²SCAN", "program": "our DFT code", "energy_above_hull_meV_per_atom": 1, "magnetic_order": "none"}, "run_times": {"this_property": ["Our DFT code, r²SCAN single point with density of states (36 atoms, 75 k-points, 440-point k-mesh for the density of states): 68 s on 16 vCPUs (AMD EPYC)."]}}